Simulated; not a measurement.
{"formula": "Au5InGe", "space_group": "P4/mmm", "property": "electric field gradients and quadrupole couplings", "method": {"name": "r²SCAN", "program": "dft", "known_error": "These runs use's own PAW data, which differ from the ground state's."}, "notes": ["The gradients are for atoms at rest. Vzz is the tensor's principal value of largest size. A coupling is the size of eQVzz/h, for the isotope's tabulated quadrupole moment Q (Stone, IAEA, INDC(NDS)-0833, 2021). A site's number counts its element's sites in the structure's order.", "Spin–orbit coupling is left out, which can move the gradients at and beside Au and In. In our tests it moved some heavy elements' by next to nothing, and Bi's in Bi₂Se₃ by over half."], "caution": "Some of these results are doubtful; see the notes after them.", "values": {"sites": {"Au1": {"Vzz_1e21_V_per_m2": -2.46, "asymmetry": 0.0, "Vzz_axis": "along c", "isotope": "197Au", "quadrupole_coupling_size_MHz": 32.5, "highest_NQR_line_MHz": 16.3}, "Au2": {"Vzz_1e21_V_per_m2": -4.7, "asymmetry": 0.69, "Vzz_axis": "at right angles to c", "isotope": "197Au", "quadrupole_coupling_size_MHz": 62.1, "highest_NQR_line_MHz": 33.4}, "In": {"Vzz_1e21_V_per_m2": -3.65, "asymmetry": 0.0, "isotope": "115In", "quadrupole_coupling_size_MHz": 68.1, "highest_NQR_line_MHz": 11.4}, "Ge": {"Vzz_1e21_V_per_m2": 6.83, "asymmetry": 0.0, "isotope": "73Ge", "quadrupole_coupling_size_MHz": 32.4, "highest_NQR_line_MHz": 5.4}}}, "structure": {"cell": {"a": 4.368, "c": 6.903}, "sites": [["Au", "1a", 0, 0, 0], ["Au", "4i", 0, 0.5, 0.2827], ["In", "1c", 0.5, 0.5, 0], ["Ge", "1b", 0, 0, 0.5]], "relaxed_in": "r²SCAN", "starting_structure": "a calculated one from the Alexandria database"}, "ground_state": {"method": "r²SCAN", "program": "dft", "energy_above_hull_meV_per_atom": 63, "magnetic_order": "none"}, "notes_on_the_results": {"notes": ["By Löwdin's projections in the DFT code, Au1's d orbitals hold 9.73 electrons, and dxy + dx²−y² − (dxz + dyz)/2 − dz² is −0.01, with z along the axis of Vzz; Au2's d orbitals hold 9.69 electrons, and dxy + dx²−y² − (dxz + dyz)/2 − dz² is +0.05, with z along the axis of Vzz. These counts move charge from anions to cations, so they compare only between sites with like neighbours, and to about 0.03 electron. A positive imbalance makes Vzz more positive, but uneven p orbitals, which aren't counted, often outweigh it.", "The gradient at Au1 and Au2 is less sure than the known error says. Those of linear gold(I) were 11 to 38% too small, and those of square-planar gold(III) up to 1.9 mm/s off, most of all where the measured one is near zero.", "At In and Ge, a coarser mesh of k-points may change the gradient by up to a quarter, or by 0.04 × 10²¹ V/m² where it is small."]}, "run_times": {"this_property": ["r²SCAN single point with electric field gradients (7 atoms, 3,042 k-points): 82 s on 4 vCPUs (Intel Xeon).", "r²SCAN single point with electric field gradients on a coarser k-mesh as a check (7 atoms, 1,440 k-points): 50 s on 4 vCPUs (Intel Xeon).", "r²SCAN single point (7 atoms, 640 k-points): 18 s on 4 vCPUs (AMD EPYC).", "Together these used 10 vCPU-minutes."]}}